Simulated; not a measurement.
{"formula": "BaGd2O4", "space_group": "Pnma", "property": "shifts of the vibrations at Γ with pressure", "method": {"name": "harmonic modes at Γ, from force constants by displacements in r²SCAN, in cells with 2% less and more volume, with the shape and atoms relaxed, in the same magnetic order", "program": "The DFT code, with our own scripts for the modes and their slopes", "known_error": "We haven't tested a magnet's slopes against measurement, but in 14 insulators without moments, half of 62 measured slopes, all under 10 cm⁻¹ per GPa, were met within 0.4."}, "notes": ["A Grüneisen parameter is −d ln ν/d ln V, and a slope is that times the frequency over the bulk modulus, both at zero pressure and 0 K.", "Under 50 cm⁻¹ neither a Grüneisen parameter nor a slope counts as a value, since a small error in the forces can change them much.", "In our tests, two codes' Grüneisen parameters differed by up to 0.15 for lines above 170 cm⁻¹, and mostly by up to 0.4 for those from 90 to 150, and none under 90 was compared. For a line near 90 cm⁻¹ that pressure softens fast, they were −5.9 and −4.4.", "Polar modes are taken at their transverse frequencies.", "The remaining notes are on the crystal's structure and ground state.", "The gap in r²SCAN is typically 20 to 30% too narrow, by our tests.", "r²SCAN can choose the wrong magnetic order, or give one to a crystal that really has none."], "values": {"highest_mode_slope_cm-1_per_GPa": 5.3, "highest_mode_gruneisen_parameter": 1.09, "least_gruneisen_parameter_of_modes_from_50_cm-1": -0.2, "modes": [{"frequency_cm-1": 49, "symmetry": "Au", "allowed_in": "neither Raman nor infrared", "gruneisen_parameter": null, "slope_cm-1_per_GPa": null, "kinetic_energy_and_motion": "Gd 56%, Ba 38%"}, {"frequency_cm-1": 58, "symmetry": "B1g", "allowed_in": "Raman", "gruneisen_parameter": 4.3, "slope_cm-1_per_GPa": 2.2, "kinetic_energy_and_motion": "Ba 87%"}, {"frequency_cm-1": 63, "symmetry": "B2u", "allowed_in": "infrared", "gruneisen_parameter": 3.7, "slope_cm-1_per_GPa": 2.0, "kinetic_energy_and_motion": "Gd 51%, Ba 47%"}, {"frequency_cm-1": 64, "symmetry": "B3g", "allowed_in": "Raman", "gruneisen_parameter": 3.5, "slope_cm-1_per_GPa": 1.9, "kinetic_energy_and_motion": "Ba 98%"}, {"frequency_cm-1": 64, "symmetry": "Ag", "allowed_in": "Raman", "gruneisen_parameter": -0.2, "slope_cm-1_per_GPa": -0.1, "kinetic_energy_and_motion": "Gd 69%, Ba 23%"}, {"frequency_cm-1": 65, "symmetry": "Au", "allowed_in": "neither Raman nor infrared", "gruneisen_parameter": 1.9, "slope_cm-1_per_GPa": 1.1, "kinetic_energy_and_motion": "Gd 73%, Ba 20%"}, {"frequency_cm-1": 65, "symmetry": "B1u", "allowed_in": "infrared", "gruneisen_parameter": 1.7, "slope_cm-1_per_GPa": 1.0, "kinetic_energy_and_motion": "Gd 51%, Ba 42%"}, {"frequency_cm-1": 70, "symmetry": "B3u", "allowed_in": "infrared", "gruneisen_parameter": 1.4, "slope_cm-1_per_GPa": 0.8, "kinetic_energy_and_motion": "Gd 79%, O 15%"}, {"frequency_cm-1": 73, "symmetry": "Au", "allowed_in": "neither Raman nor infrared", "gruneisen_parameter": 2.4, "slope_cm-1_per_GPa": 1.5, "kinetic_energy_and_motion": "Gd 57%, Ba 41%"}, {"frequency_cm-1": 74, "symmetry": "B3u", "allowed_in": "infrared", "gruneisen_parameter": 0.5, "slope_cm-1_per_GPa": 0.3, "kinetic_energy_and_motion": "Gd 49%, Ba 41%"}, {"frequency_cm-1": 75, "symmetry": "B1g", "allowed_in": "Raman", "gruneisen_parameter": 1.4, "slope_cm-1_per_GPa": 0.9, "kinetic_energy_and_motion": "Gd 95%"}, {"frequency_cm-1": 81, "symmetry": "B3g", "allowed_in": "Raman", "gruneisen_parameter": 1.5, "slope_cm-1_per_GPa": 1.0, "kinetic_energy_and_motion": "Gd 96%"}, {"frequency_cm-1": 84, "symmetry": "B2u", "allowed_in": "infrared", "gruneisen_parameter": 1.8, "slope_cm-1_per_GPa": 1.3, "kinetic_energy_and_motion": "Gd 73%, Ba 25%"}, {"frequency_cm-1": 87, "symmetry": "B2g", "allowed_in": "Raman", "gruneisen_parameter": 0.8, "slope_cm-1_per_GPa": 0.6, "kinetic_energy_and_motion": "Gd 57%, Ba 40%"}, {"frequency_cm-1": 88, "symmetry": "Ag", "allowed_in": "Raman", "gruneisen_parameter": 2.1, "slope_cm-1_per_GPa": 1.6, "kinetic_energy_and_motion": "Ba 81%, Gd 18%"}, {"frequency_cm-1": 91, "symmetry": "B3g", "allowed_in": "Raman", "gruneisen_parameter": 1.6, "slope_cm-1_per_GPa": 1.3, "kinetic_energy_and_motion": "Gd 97%"}, {"frequency_cm-1": 94, "symmetry": "B1u", "allowed_in": "infrared", "gruneisen_parameter": 0.8, "slope_cm-1_per_GPa": 0.7, "kinetic_energy_and_motion": "Gd 83%"}, {"frequency_cm-1": 98, "symmetry": "B2g", "allowed_in": "Raman", "gruneisen_parameter": 1.2, "slope_cm-1_per_GPa": 1.1, "kinetic_energy_and_motion": "Ba 50%, Gd 48%"}, {"frequency_cm-1": 98, "symmetry": "B1g", "allowed_in": "Raman", "gruneisen_parameter": 1.5, "slope_cm-1_per_GPa": 1.3, "kinetic_energy_and_motion": "Gd 86%"}, {"frequency_cm-1": 107, "symmetry": "Ag", "allowed_in": "Raman", "gruneisen_parameter": 2.0, "slope_cm-1_per_GPa": 1.8, "kinetic_energy_and_motion": "Ba 56%, Gd 40%"}, {"frequency_cm-1": 117, "symmetry": "B3u", "allowed_in": "infrared", "gruneisen_parameter": 2.5, "slope_cm-1_per_GPa": 2.6, "kinetic_energy_and_motion": "Gd 52%, Ba 36%"}, {"frequency_cm-1": 120, "symmetry": "B1u", "allowed_in": "infrared", "gruneisen_parameter": 2.0, "slope_cm-1_per_GPa": 2.1, "kinetic_energy_and_motion": "Gd 64%, Ba 22%"}, {"frequency_cm-1": 124, "symmetry": "B2g", "allowed_in": "Raman", "gruneisen_parameter": 1.8, "slope_cm-1_per_GPa": 1.9, "kinetic_energy_and_motion": "Gd 43%, Ba 39%, O 18%"}, {"frequency_cm-1": 135, "symmetry": "B1u", "allowed_in": "infrared", "gruneisen_parameter": 2.1, "slope_cm-1_per_GPa": 2.5, "kinetic_energy_and_motion": "Ba 51%, Gd 41%"}, {"frequency_cm-1": 138, "symmetry": "B3u", "allowed_in": "infrared", "gruneisen_parameter": 2.7, "slope_cm-1_per_GPa": 3.3, "kinetic_energy_and_motion": "Ba 59%, Gd 26%, O 16%"}, {"frequency_cm-1": 148, "symmetry": "Ag", "allowed_in": "Raman", "gruneisen_parameter": 1.7, "slope_cm-1_per_GPa": 2.2, "kinetic_energy_and_motion": "Gd 84%"}, {"frequency_cm-1": 153, "symmetry": "B2g", "allowed_in": "Raman", "gruneisen_parameter": 1.5, "slope_cm-1_per_GPa": 2.0, "kinetic_energy_and_motion": "Ba 54%, Gd 40%"}, {"frequency_cm-1": 161, "symmetry": "Ag", "allowed_in": "Raman", "gruneisen_parameter": 1.6, "slope_cm-1_per_GPa": 2.3, "kinetic_energy_and_motion": "Gd 66%, O 23%"}, {"frequency_cm-1": 161, "symmetry": "B2g", "allowed_in": "Raman", "gruneisen_parameter": 1.6, "slope_cm-1_per_GPa": 2.3, "kinetic_energy_and_motion": "Gd 76%, O 20%"}, {"frequency_cm-1": 163, "symmetry": "B3u", "allowed_in": "infrared", "gruneisen_parameter": 1.2, "slope_cm-1_per_GPa": 1.7, "kinetic_energy_and_motion": "Gd 64%, Ba 22%"}, {"frequency_cm-1": 167, "symmetry": "B1u", "allowed_in": "infrared", "gruneisen_parameter": 2.0, "slope_cm-1_per_GPa": 2.9, "kinetic_energy_and_motion": "Ba 45%, Gd 41%"}, {"frequency_cm-1": 177, "symmetry": "Ag", "allowed_in": "Raman", "gruneisen_parameter": 2.01, "slope_cm-1_per_GPa": 3.1, "kinetic_energy_and_motion": "Gd 51%, O 38%"}, {"frequency_cm-1": 181, "symmetry": "B2g", "allowed_in": "Raman", "gruneisen_parameter": 1.09, "slope_cm-1_per_GPa": 1.7, "kinetic_energy_and_motion": "Gd 73%, O 19%"}, {"frequency_cm-1": 192, "symmetry": "B2g", "allowed_in": "Raman", "gruneisen_parameter": 1.05, "slope_cm-1_per_GPa": 1.8, "kinetic_energy_and_motion": "O 61%, Gd 37%"}, {"frequency_cm-1": 193, "symmetry": "B1u", "allowed_in": "infrared", "gruneisen_parameter": 1.42, "slope_cm-1_per_GPa": 2.4, "kinetic_energy_and_motion": "O 94%"}, {"frequency_cm-1": 211, "symmetry": "B3u", "allowed_in": "infrared", "gruneisen_parameter": 1.03, "slope_cm-1_per_GPa": 1.9, "kinetic_energy_and_motion": "O 72%, Gd 21%"}, {"frequency_cm-1": 219, "symmetry": "Ag", "allowed_in": "Raman", "gruneisen_parameter": 0.61, "slope_cm-1_per_GPa": 1.1, "kinetic_energy_and_motion": "O 56%, Gd 34%"}, {"frequency_cm-1": 229, "symmetry": "B2u", "allowed_in": "infrared", "gruneisen_parameter": 2.98, "slope_cm-1_per_GPa": 5.9, "kinetic_energy_and_motion": "O 88%; stretches Gd–O"}, {"frequency_cm-1": 233, "symmetry": "B3u", "allowed_in": "infrared", "gruneisen_parameter": 1.82, "slope_cm-1_per_GPa": 3.7, "kinetic_energy_and_motion": "O 82%, Gd 17%"}, {"frequency_cm-1": 242, "symmetry": "Au", "allowed_in": "neither Raman nor infrared", "gruneisen_parameter": 2.65, "slope_cm-1_per_GPa": 5.6, "kinetic_energy_and_motion": "O 93%; stretches Gd–O"}, {"frequency_cm-1": 245, "symmetry": "B1u", "allowed_in": "infrared", "gruneisen_parameter": 1.91, "slope_cm-1_per_GPa": 4.1, "kinetic_energy_and_motion": "O 79%, Gd 20%; stretches Gd–O"}, {"frequency_cm-1": 250, "symmetry": "Au", "allowed_in": "neither Raman nor infrared", "gruneisen_parameter": 2.66, "slope_cm-1_per_GPa": 5.8, "kinetic_energy_and_motion": "O 94%; stretches Gd–O"}, {"frequency_cm-1": 258, "symmetry": "Ag", "allowed_in": "Raman", "gruneisen_parameter": 0.89, "slope_cm-1_per_GPa": 2.0, "kinetic_energy_and_motion": "O 66%, Gd 29%"}, {"frequency_cm-1": 260, "symmetry": "B3u", "allowed_in": "infrared", "gruneisen_parameter": 1.6, "slope_cm-1_per_GPa": 3.6, "kinetic_energy_and_motion": "O 89%; stretches Gd–O"}, {"frequency_cm-1": 260, "symmetry": "B1u", "allowed_in": "infrared", "gruneisen_parameter": 1.36, "slope_cm-1_per_GPa": 3.1, "kinetic_energy_and_motion": "O 85%; stretches Gd–O"}, {"frequency_cm-1": 261, "symmetry": "B2u", "allowed_in": "infrared", "gruneisen_parameter": 2.36, "slope_cm-1_per_GPa": 5.3, "kinetic_energy_and_motion": "O 97%; stretches Gd–O"}, {"frequency_cm-1": 263, "symmetry": "B1g", "allowed_in": "Raman", "gruneisen_parameter": 2.41, "slope_cm-1_per_GPa": 5.5, "kinetic_energy_and_motion": "O 96%; stretches Gd–O"}, {"frequency_cm-1": 271, "symmetry": "B3g", "allowed_in": "Raman", "gruneisen_parameter": 2.47, "slope_cm-1_per_GPa": 5.8, "kinetic_energy_and_motion": "O 97%; stretches Gd–O"}, {"frequency_cm-1": 286, "symmetry": "B2g", "allowed_in": "Raman", "gruneisen_parameter": 1.55, "slope_cm-1_per_GPa": 3.9, "kinetic_energy_and_motion": "O 94%; stretches Gd–O"}, {"frequency_cm-1": 291, "symmetry": "B3g", "allowed_in": "Raman", "gruneisen_parameter": 1.54, "slope_cm-1_per_GPa": 3.9, "kinetic_energy_and_motion": "O 99%; stretches Gd–O"}, {"frequency_cm-1": 295, "symmetry": "B1g", "allowed_in": "Raman", "gruneisen_parameter": 1.63, "slope_cm-1_per_GPa": 4.2, "kinetic_energy_and_motion": "O 99%; stretches Gd–O"}, {"frequency_cm-1": 298, "symmetry": "Ag", "allowed_in": "Raman", "gruneisen_parameter": 1.74, "slope_cm-1_per_GPa": 4.5, "kinetic_energy_and_motion": "O 99%; stretches Gd–O"}, {"frequency_cm-1": 307, "symmetry": "B3u", "allowed_in": "infrared", "gruneisen_parameter": 1.43, "slope_cm-1_per_GPa": 3.8, "kinetic_energy_and_motion": "O 93%; stretches Gd–O"}, {"frequency_cm-1": 310, "symmetry": "B2g", "allowed_in": "Raman", "gruneisen_parameter": 1.82, "slope_cm-1_per_GPa": 4.9, "kinetic_energy_and_motion": "O 97%; stretches Gd–O"}, {"frequency_cm-1": 314, "symmetry": "Au", "allowed_in": "neither Raman nor infrared", "gruneisen_parameter": 1.97, "slope_cm-1_per_GPa": 5.4, "kinetic_energy_and_motion": "O 100%; stretches Gd–O"}, {"frequency_cm-1": 317, "symmetry": "B2u", "allowed_in": "infrared", "gruneisen_parameter": 1.99, "slope_cm-1_per_GPa": 5.5, "kinetic_energy_and_motion": "O 100%; stretches Gd–O"}, {"frequency_cm-1": 334, "symmetry": "B1u", "allowed_in": "infrared", "gruneisen_parameter": 1.5, "slope_cm-1_per_GPa": 4.3, "kinetic_energy_and_motion": "O 94%; stretches Gd–O"}, {"frequency_cm-1": 336, "symmetry": "Ag", "allowed_in": "Raman", "gruneisen_parameter": 1.5, "slope_cm-1_per_GPa": 4.4, "kinetic_energy_and_motion": "O 97%; stretches Gd–O"}, {"frequency_cm-1": 342, "symmetry": "B3g", "allowed_in": "Raman", "gruneisen_parameter": 1.61, "slope_cm-1_per_GPa": 4.8, "kinetic_energy_and_motion": "O 100%; stretches Gd–O"}, {"frequency_cm-1": 345, "symmetry": "B1g", "allowed_in": "Raman", "gruneisen_parameter": 1.63, "slope_cm-1_per_GPa": 4.9, "kinetic_energy_and_motion": "O 100%; stretches Gd–O"}, {"frequency_cm-1": 349, "symmetry": "B2g", "allowed_in": "Raman", "gruneisen_parameter": 0.63, "slope_cm-1_per_GPa": 1.9, "kinetic_energy_and_motion": "O 95%"}, {"frequency_cm-1": 357, "symmetry": "B1u", "allowed_in": "infrared", "gruneisen_parameter": 1.5, "slope_cm-1_per_GPa": 4.7, "kinetic_energy_and_motion": "O 98%; stretches Gd–O"}, {"frequency_cm-1": 364, "symmetry": "B2u", "allowed_in": "infrared", "gruneisen_parameter": 1.57, "slope_cm-1_per_GPa": 5.0, "kinetic_energy_and_motion": "O 98%; stretches Gd–O"}, {"frequency_cm-1": 366, "symmetry": "B3g", "allowed_in": "Raman", "gruneisen_parameter": 1.57, "slope_cm-1_per_GPa": 5.0, "kinetic_energy_and_motion": "O 98%; stretches Gd–O"}, {"frequency_cm-1": 366, "symmetry": "Au", "allowed_in": "neither Raman nor infrared", "gruneisen_parameter": 1.57, "slope_cm-1_per_GPa": 5.0, "kinetic_energy_and_motion": "O 99%; stretches Gd–O"}, {"frequency_cm-1": 366, "symmetry": "B1g", "allowed_in": "Raman", "gruneisen_parameter": 1.56, "slope_cm-1_per_GPa": 5.0, "kinetic_energy_and_motion": "O 98%; stretches Gd–O"}, {"frequency_cm-1": 379, "symmetry": "Ag", "allowed_in": "Raman", "gruneisen_parameter": 0.85, "slope_cm-1_per_GPa": 2.8, "kinetic_energy_and_motion": "O 98%; stretches Gd–O"}, {"frequency_cm-1": 393, "symmetry": "B3u", "allowed_in": "infrared", "gruneisen_parameter": 1.68, "slope_cm-1_per_GPa": 5.7, "kinetic_energy_and_motion": "O 98%; stretches Gd–O"}, {"frequency_cm-1": 397, "symmetry": "B2g", "allowed_in": "Raman", "gruneisen_parameter": 0.95, "slope_cm-1_per_GPa": 3.3, "kinetic_energy_and_motion": "O 99%; stretches Gd–O"}, {"frequency_cm-1": 397, "symmetry": "Ag", "allowed_in": "Raman", "gruneisen_parameter": 1.26, "slope_cm-1_per_GPa": 4.3, "kinetic_energy_and_motion": "O 99%; stretches Gd–O"}, {"frequency_cm-1": 438, "symmetry": "B3u", "allowed_in": "infrared", "gruneisen_parameter": 0.92, "slope_cm-1_per_GPa": 3.5, "kinetic_energy_and_motion": "O 94%; stretches Gd–O"}, {"frequency_cm-1": 444, "symmetry": "B1u", "allowed_in": "infrared", "gruneisen_parameter": 0.88, "slope_cm-1_per_GPa": 3.4, "kinetic_energy_and_motion": "O 93%"}, {"frequency_cm-1": 453, "symmetry": "Ag", "allowed_in": "Raman", "gruneisen_parameter": 1.04, "slope_cm-1_per_GPa": 4.1, "kinetic_energy_and_motion": "O 100%; stretches Gd–O"}, {"frequency_cm-1": 454, "symmetry": "B2g", "allowed_in": "Raman", "gruneisen_parameter": 0.99, "slope_cm-1_per_GPa": 3.9, "kinetic_energy_and_motion": "O 95%"}, {"frequency_cm-1": 517, "symmetry": "B3u", "allowed_in": "infrared", "gruneisen_parameter": 0.79, "slope_cm-1_per_GPa": 3.6, "kinetic_energy_and_motion": "O 92%; stretches Gd–O"}, {"frequency_cm-1": 518, "symmetry": "B1u", "allowed_in": "infrared", "gruneisen_parameter": 0.98, "slope_cm-1_per_GPa": 4.4, "kinetic_energy_and_motion": "O 98%; stretches Gd–O"}, {"frequency_cm-1": 523, "symmetry": "B2g", "allowed_in": "Raman", "gruneisen_parameter": 1.17, "slope_cm-1_per_GPa": 5.3, "kinetic_energy_and_motion": "O 96%; stretches Gd–O"}, {"frequency_cm-1": 551, "symmetry": "B3u", "allowed_in": "infrared", "gruneisen_parameter": 1.03, "slope_cm-1_per_GPa": 4.9, "kinetic_energy_and_motion": "O 99%; stretches Gd–O"}, {"frequency_cm-1": 556, "symmetry": "B1u", "allowed_in": "infrared", "gruneisen_parameter": 0.98, "slope_cm-1_per_GPa": 4.7, "kinetic_energy_and_motion": "O 97%; stretches Gd–O"}, {"frequency_cm-1": 560, "symmetry": "B2g", "allowed_in": "Raman", "gruneisen_parameter": 1.08, "slope_cm-1_per_GPa": 5.2, "kinetic_energy_and_motion": "O 97%; stretches Gd–O"}, {"frequency_cm-1": 562, "symmetry": "Ag", "allowed_in": "Raman", "gruneisen_parameter": 1.09, "slope_cm-1_per_GPa": 5.3, "kinetic_energy_and_motion": "O 98%; stretches Gd–O"}], "bulk_modulus_GPa": 115, "percent_change_of_axes_for_1_percent_of_volume": {"a": 0.44, "b": 0.23, "c": 0.33}}, "structure": {"cell": {"a": 10.499, "b": 3.514, "c": 12.26}, "sites": [["Ba", "4c", 0.2475, 0.25, 0.1484], ["Gd", "4c", 0.0759, 0.25, 0.3887], ["Gd", "4c", 0.0773, 0.25, 0.8898], ["O", "4c", 0.071, 0.25, 0.575], ["O", "4c", 0.2897, 0.25, 0.836], ["O", "4c", 0.3817, 0.25, 0.5187], ["O", "4c", 0.4826, 0.25, 0.2829]], "relaxed_in": "r²SCAN", "starting_structure": "a calculated one from the Materials Project"}, "ground_state": {"method": "r²SCAN", "program": "dft", "energy_above_hull_meV_per_atom": 0, "magnetic_order": "antiferromagnetic"}, "notes_on_the_results": {"notes": ["A separate calculation of its harmonic spectrum, by frozen waves, found no imaginary mode at its own wavevectors.", "The remaining notes are on the crystal's structure and ground state.", "An estimate puts this formula's other structure higher. It rests on a stored DFT result in the DFT code's r²SCAN."]}, "run_times": {"this_property": ["r²SCAN relaxation in a fixed cell, 6 runs (28 atoms, 108 k-points, spin-polarised): from 93 s (2 steps) to 3.4 min (5 steps) on 16 vCPUs (AMD EPYC), summing to 14 min.", "r²SCAN finite-difference Γ-point phonons with their ground state, 3 runs (28 atoms, 24 k-points, spin-polarised): 35 to 45 min each on 16 vCPUs (AMD EPYC), summing to 2.0 h.", "Together these used 36 vCPU-hours."]}}